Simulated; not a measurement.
{"formula": "Y2Pt3Al4Si", "space_group": "P-4m2", "property": "plasma frequency and Fermi velocity", "method": {"name": "r²SCAN", "program": "The DFT code and BoltzTraP2 26.3.1", "known_error": "In our tests on 28 metals, its plasma frequencies missed the measured ones by 13% in the median and were mostly too high, most of all in the magnets Fe and FeSn, at 1.7 and 2.6 times the measured."}, "notes": ["BoltzTraP2 interpolated the bands from 720 irreducible k-points. The sums over the Fermi surface are at 300 K, without spin–orbit coupling. The plasma frequency is Drude's, unscreened. All electrons are taken to have one mean free path λ, which isn't calculated. Correlations that make electrons heavier are left out."], "values": {"plasma_frequency_eV": 4.63, "rms_fermi_velocity_1e5_m_per_s": 5.03, "resistivity_times_mean_free_path_1e-16_ohm_m2": 13.2, "lowest_plasma_frequency_eV": 2.46, "highest_plasma_frequency_eV": 5.4, "resistivity_times_mean_free_path_along_best_axis_1e-16_ohm_m2": 9.86, "resistivity_times_mean_free_path_along_worst_axis_1e-16_ohm_m2": 40.7}, "structure": {"cell": {"a": 4.154, "c": 10.542}, "sites": [["Y", "2g", 0, 0.5, 0.2491], ["Pt", "1a", 0, 0, 0], ["Pt", "2g", 0, 0.5, 0.634], ["Al", "1c", 0.5, 0.5, 0.5], ["Al", "1d", 0, 0, 0.5], ["Al", "2g", 0, 0.5, 0.8633], ["Si", "1b", 0.5, 0.5, 0]], "relaxed_in": "r²SCAN", "starting_structure": "a calculated one from the Alexandria database"}, "ground_state": {"method": "r²SCAN", "program": "dft", "energy_above_hull_meV_per_atom": 96, "magnetic_order": "none"}, "notes_on_the_results": {"notes": ["The plasma frequency is 5.40 eV in the ab plane and 2.46 along c, with a root mean square of 4.63. On their own k-mesh, these sums have 0.59 states per eV and atom at the Fermi level.", "The resistivity times λ is 9.86 × 10⁻¹⁶ Ω m² in the ab plane and 40.7 along c, with a harmonic mean of 13.2."]}, "run_times": {"this_property": ["r²SCAN single point with band energies (10 atoms, 256 k-points, bands at 50 k-points): 31 s on 4 vCPUs (Intel Xeon).", "r²SCAN single point with band energies, 6 runs (10 atoms, 256 k-points): from 8 s (bands at 126 k-points) to 21 s (bands at 720 k-points) on 16 vCPUs (AMD EPYC), summing to 80 s.", "BoltzTraP2, band interpolation and Boltzmann transport, 4 runs (10 atoms): from 5 s (7 bands, 126 irreducible k-points) to 8 s (7 bands, 720 irreducible k-points) on 4 vCPUs (AMD EPYC), summing to 26 s.", "Together these used 25 vCPU-minutes."]}}